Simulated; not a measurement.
{"film": "amorphous InGaZnO₄ of low density (5.53 g/cm³)", "defect": "an oxygen vacancy", "method": "Plane-wave PAW DFT in VASP 6.6.1, with the potentials In_d, Ga_d_GW, Zn, O and H, at 450 eV, in a periodic amorphous cell of about 72 metal atoms, made self-consistent at the one k-point (¼, ¼, ¼). Each run begins with a rough one in PBEsol, which in a charged cell gives a BRMIX warning, as it starts from neutral atoms. Every run is a single point at a structure that r²SCAN relaxed in our DFT code, in a cell that a learned potential had quenched. A defect's structure is a minimum from a search about one site. It needn't be the lowest there, nor its charge the stable one. The cell has one defect for about 100 O, and a uniform background cancels any charge. Its O are matched to the perfect film's by the least movement, which also names any vacant site, and a distance from the defect is from the nearest of that site and its H. The O K edge is the absorption of X-rays by one O's 1s electron, in the dipole approximation, as the mean of three polarisations. The cell is made self-consistent, without spin, with a whole 1s electron or half of one taken from that O and from the cell, in the meta-GGA r²SCAN or LAK. With that density held, the empty levels are found at four special k-points. A line's energy is its level, plus the cost in total energy of the whole hole in the same functional, plus one constant for each method, which puts crystalline ZnO's highest peak at 537.6 eV, the median of seven published spectra, which span 1.1 eV. Lines are Gaussians, 1 eV wide at half height, and there are no vibrations or excitations of a second electron. Everything is for 528 to 548 eV. The edge is where the cross-section first reaches 0.25 Mb, the mean energy is weighted by it, and a peak is a maximum that stands out by 3% of the highest. An initial-state shift is the depth of r²SCAN's 1s level with no hole, less the mean in the perfect cell. For that, the levels of the half of the atoms that lie furthest from the defect are aligned with the perfect cell's. The O is the hydroxyl's, or at a vacancy the one within 4 Å whose level the vacancy changes most, up or down. It's compared with the O at the same site of the perfect film. A film's spectrum would be the mean over all its O. The initial-state shifts aren't corrected for the charged defect's periodic images or background. In, Ga and Zn count as bonded to O within 2.65, 2.35 and 2.5 Å, and to H within 2.45, 2.2 and 2.25, and H to O within 1.3.", "film's_making": "The film is modelled by 8 cubic, periodic and stoichiometric cells of 168 atoms, with no surface and no hydrogen of their own. A learned potential cooled each from a melt, at 10 K/ps from 1,900 to 700 K, in a swollen box that it then released, which left it less dense, with wider voids. r²SCAN relaxed the cells to zero pressure, though a cube keeps a shear stress of about 1 GPa, and aged them: it put a vacancy (neutral, and +2) or a proton at each O, or a hydride beside each metal atom, relaxed, undid that and relaxed again, and kept any form that was over 0.04 eV lower with no O–O or metal–metal bond. A wider search can still find lower ones. A sputtered or ALD film isn't made so, and its structure may differ.", "known_errors": "At three sites in r²SCAN with a whole hole, a 3×3×3 mesh in place of the four k-points changed the cross-section by 1% on average, and moved the edge and peaks by at most 0.1 eV, though a faint peak can come or go. No larger cell was tried, and no second code has repeated a spectrum.", "lab_check": "Six measured peaks of crystalline β-Ga₂O₃, In₂O₃ and Mg(OH)₂ were compared with our nearest ones. On the scale that we had fixed beforehand, from the highest peaks of ZnO and MgO, r²SCAN's with a whole hole were 1.0 eV off on average, or 30% of the peaks' spacing, which misses our bar of 15%. That matched different peaks of MgO, so after seeing the spectra we set the scale here on ZnO alone. On it the miss is 0.5 eV (15%) with a whole hole in either functional, which is no fresh test. Half a hole does as well on the oxides, but gives no separate first peak in the hydroxide. The heights weren't checked, and we found no measured spectrum of a film like these or of a defect.", "series": "O K edges: oxygen vacancies in amorphous InGaZnO₄ of low density (5.53 g/cm³)", "cell": {"name": "cell 1, site 158", "atoms_with_no_defect": "In24 Ga24 Zn24 O96", "side_Å": 13.11, "film's_density_g/cm³": 5.53}, "charge": "+2", "metals_about_the_vacant_site_in_the_perfect_film": "In2Ga", "atoms_within_4_Å_of_the_defect_or_described_below,_by_their_numbers_in_this_cell,_xyz_in_Å": "the vacant site: 0.00 0.00 0.00; In 17: 0.84 -0.48 -2.27; O 138: 0.35 -2.45 0.72; O 100: 1.91 1.11 -1.39; O 125: -1.12 0.29 -2.44; O 136: -2.46 -1.60 0.22; Ga 38: -0.63 -1.94 2.18; In 23: 2.50 1.54 0.62; Zn 55: 2.24 -2.05 0.71; O 132: -1.69 -0.50 2.61; O 149: 1.54 1.39 2.49; O 83: 2.42 -1.74 -1.34; In 11: -2.94 -0.44 -1.51; O 124: 3.29 -0.40 0.74; O 153: 0.09 -2.59 -2.34; O 122: 1.23 3.36 0.78; O 109: 0.99 -1.71 3.28", "O": "atom 109", "is": "the most changed O within 4 Å", "neighbours_(and_how_many_O_each_metal_has)": "Ga at 1.89 Å (4 O), Ga at 1.90 Å (4 O), Ga at 1.97 Å (4 O)", "from_the_defect_Å": 3.83, "in_the_perfect_film": "Ga at 1.84 Å (4 O), Ga at 1.86 Å (4 O), Zn at 2.22 Å (5 O)", "moved_from_there_Å": 0.52, "initial-state_shift_in_r²SCAN_eV": 0.36, "of_which_the_change_from_the_perfect_film_eV": 0.74, "absorption_in_the_perfect_film": {"cross-section_in_Mb_at_every_0.5_eV_from_528_eV": {"r²SCAN, whole hole": "0.00 0.00 0.00 0.00 0.00 0.01 0.03 0.09 0.18 0.30 0.50 0.71 0.93 1.21 1.27 1.14 0.99 0.88 0.81 0.81 0.75 0.58 0.50 0.54 0.60 0.56 0.49 0.43 0.39 0.38 0.38 0.37 0.34 0.31 0.31 0.33 0.35 0.36 0.33 0.30 0.29", "r²SCAN, half a hole": "0.00 0.00 0.00 0.00 0.01 0.02 0.06 0.10 0.16 0.28 0.40 0.51 0.72 1.00 1.18 1.21 1.15 1.08 1.10 1.16 0.99 0.77 0.74 0.81 0.78 0.70 0.64 0.58 0.53 0.50 0.49 0.45 0.40 0.38 0.39 0.41 0.42 0.39 0.35 0.33 0.34", "LAK, whole hole": "0.00 0.00 0.00 0.00 0.00 0.01 0.04 0.10 0.18 0.30 0.51 0.70 0.91 1.16 1.23 1.16 1.02 0.86 0.77 0.75 0.69 0.54 0.47 0.52 0.58 0.54 0.48 0.42 0.39 0.37 0.37 0.36 0.33 0.31 0.32 0.34 0.36 0.35 0.32 0.29 0.29"}, "peaks_in_eV_(and_Mb)": {"r²SCAN, whole hole": "534.8 (1.28), 540.0 (0.60), 546.3 (0.36)", "r²SCAN, half a hole": "535.3 (1.22), 537.4 (1.16), 539.6 (0.82), 545.8 (0.42)", "LAK, whole hole": "534.9 (1.23), 540.0 (0.58), 546.1 (0.36)"}, "edge_eV": {"r²SCAN, whole hole": 532.34, "r²SCAN, half a hole": 532.4, "LAK, whole hole": 532.32}, "mean_energy_eV": {"r²SCAN, whole hole": 538.42, "r²SCAN, half a hole": 538.83, "LAK, whole hole": 538.41}}, "absorption_with_the_defect": {"cross-section_in_Mb_at_every_0.5_eV_from_528_eV": {"r²SCAN, whole hole": "0.00 0.00 0.00 0.00 0.00 0.00 0.00 0.02 0.05 0.12 0.23 0.47 0.88 1.31 1.55 1.48 1.21 0.97 0.93 0.82 0.72 0.62 0.53 0.52 0.57 0.59 0.51 0.43 0.41 0.36 0.30 0.28 0.26 0.26 0.27 0.28 0.29 0.32 0.36 0.38 0.36", "r²SCAN, half a hole": "0.00 0.00 0.00 0.00 0.00 0.00 0.01 0.04 0.07 0.12 0.20 0.34 0.56 0.87 1.22 1.46 1.39 1.29 1.31 1.25 1.06 0.82 0.72 0.75 0.82 0.79 0.66 0.58 0.54 0.47 0.42 0.37 0.32 0.33 0.32 0.32 0.34 0.39 0.41 0.39 0.39", "LAK, whole hole": "0.00 0.00 0.00 0.00 0.00 0.00 0.00 0.02 0.05 0.12 0.25 0.51 0.90 1.28 1.48 1.43 1.22 1.00 0.88 0.74 0.66 0.58 0.50 0.48 0.53 0.57 0.51 0.43 0.41 0.35 0.30 0.28 0.26 0.25 0.26 0.27 0.29 0.33 0.37 0.37 0.35"}, "peaks_in_eV_(and_Mb)": {"r²SCAN, whole hole": "535.1 (1.56), 540.3 (0.59)", "r²SCAN, half a hole": "535.6 (1.47), 540.1 (0.82)", "LAK, whole hole": "535.1 (1.49), 540.4 (0.57)"}, "edge_eV": {"r²SCAN, whole hole": 533.05, "r²SCAN, half a hole": 533.21, "LAK, whole hole": 532.99}, "mean_energy_eV": {"r²SCAN, whole hole": 538.47, "r²SCAN, half a hole": 538.91, "LAK, whole hole": 538.46}}, "change_from_the_perfect_film_eV": {"edge": {"r²SCAN, whole hole": 0.72, "r²SCAN, half a hole": 0.8, "LAK, whole hole": 0.67}, "mean energy": {"r²SCAN, whole hole": 0.05, "r²SCAN, half a hole": 0.08, "LAK, whole hole": 0.04}}, "run_times": ["r²SCAN ground state, with core levels and field gradients, in VASP, 2 runs (167 to 168 atoms): 768 to 1,008 s each on 16 vCPUs (AMD EPYC).", "r²SCAN single point with a core hole, and its absorption at that density, in VASP, 2 runs (167 to 168 atoms): 2,515 to 3,259 s each on 16 vCPUs (AMD EPYC, Intel Xeon).", "r²SCAN single point with half a core hole, and its absorption at that density, in VASP, 2 runs (167 to 168 atoms): 1,734 to 2,299 s each on 16 vCPUs (AMD EPYC, Intel Xeon).", "LAK single point with a core hole, and its absorption at that density, in VASP, 2 runs (167 to 168 atoms): 2,870 to 3,047 s each on 16 vCPUs (AMD EPYC).", "LAK ground state, with core levels and field gradients, in VASP, 2 runs (167 to 168 atoms): 863 to 1,048 s each on 16 vCPUs (AMD EPYC, Intel Xeon)."]}